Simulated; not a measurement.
{"formula": "TaNiRuPt", "space_group": "Pmmm", "property": "relaxed structure and formation energy", "method": {"name": "r²SCAN", "program": "dft", "known_error": "On magnetic metals in our tests, it missed measured formation enthalpies by 0.08 eV per atom and volumes by 2% on average. Its competing phases and elements may have used any of our builds. Put on one zero, their energies agreed within 0.13 meV per atom in nine of ten, but about one magnetic run in fifty ended in another state."}, "notes": ["A learned potential took the relaxation's first steps, and DFT finished it. No distortion of lower symmetry was looked for, except any that an order of spins or orbitals brings, so the crystal may be unstable against one.", "The values with spin–orbit coupling rest on a further run, with no atom moved and the spins started along c. All the others leave it out.", "The hull is built from a list of measured and predicted phases of these elements, in the same method. Most of those were relaxed by a learned potential and then loosely by DFT, which in a few left the potential's cell as it was.", "In our tests the cohesive energies of 22 transition metals missed by 0.4 eV per atom on average, and a compound carries its elements' errors in proportion.", "The states at the Fermi level are averaged over about 0.1 eV.", "Our list of phases has no other structure of this formula, so none was compared."], "caution": "Some of these results are doubtful; see the notes after them.", "structure": {"cell": {"a": 3.709, "b": 3.775, "c": 4.02}, "sites": [["Ta", "1a", 0, 0, 0], ["Ni", "1g", 0, 0.5, 0.5], ["Ru", "1f", 0.5, 0.5, 0], ["Pt", "1d", 0.5, 0, 0.5]], "relaxed_in": "r²SCAN", "before_relaxation": {"source": "a calculated one from the Alexandria database", "space_group": "Pmmm", "cell": {"a": 3.757, "b": 3.821, "c": 4.02}, "sites": [["Ta", "1a", 0, 0, 0], ["Ni", "1g", 0, 0.5, 0.5], ["Ru", "1f", 0.5, 0.5, 0], ["Pt", "1d", 0.5, 0, 0.5]]}}, "values": {"formation_energy_eV_per_atom": -0.506, "energy_above_hull_meV_per_atom": 12, "cohesive_energy_eV_per_atom": 6.65, "band_gap_eV": 0.0, "states_at_fermi_level_per_eV_per_atom": 0.37, "unenhanced_sommerfeld_coefficient_mJ_per_K2_per_mol_of_atoms": 0.87, "density_g_per_cm3": 15.8, "volume_Å3_per_atom": 14.07, "magnetic_order": "ferromagnetic", "kind_of_order_is_decided_in_this_method": true, "net_moment_μB_per_formula_unit": 0.7, "formation_energy_with_spin_orbit_eV_per_atom": -0.509, "band_gap_with_spin_orbit_eV": 0.0, "states_at_fermi_level_with_spin_orbit_per_eV_per_atom": 0.37, "dimensions_of_bonding": 3, "is_polar": false, "nearest_neighbours_Å": {"Ni–Pt": 2.65, "Ta–Ru": 2.65}, "neighbours": {"Ta": "4 Ru at 2.65 Å, 4 Pt at 2.73 Å and 4 Ni at 2.76 Å [cuboctahedron]", "Ni": "4 Pt at 2.65 Å, 4 Ru at 2.73 Å and 4 Ta at 2.76 Å [cuboctahedron]", "Ru": "4 Ta at 2.65 Å, 4 Ni at 2.73 Å and 4 Pt at 2.76 Å [cuboctahedron]", "Pt": "4 Ni at 2.65 Å, 4 Ta at 2.73 Å and 4 Ru at 2.76 Å [cuboctahedron]"}, "shortest_distances_of_other_pairs_Å": {"Ta–Ta": 3.71, "Ni–Ni": 3.71, "Ru–Ru": 3.71, "Pt–Pt": 3.71}, "lowest_mixture_of_other_formulas": [{"formula": "TaNi2Pt", "space_group": "Pmn2_1", "share_of_atoms": 0.5, "formation_energy_eV_per_atom": -0.537, "structure_is_from": "our own calculations"}, {"formula": "TaRu2Pt", "space_group": "P4/mmm", "share_of_atoms": 0.5, "formation_energy_eV_per_atom": -0.499, "structure_is_from": "Alexandria"}], "energy_above_that_mixture_meV_per_atom": 12}, "notes_on_the_results": {"notes": ["The formation energy is relative to bcc Ta, ferromagnetic fcc Ni, hcp Ru and fcc Pt.", "DFT often gives a metal weak moments that the real one lacks, so this one's may not be real."]}, "run_times": {"relaxation_and_ground_state": ["The learned potential PET-OMat, first guess at the structure, which DFT may not use (4 atoms): 7 s on 4 vCPUs (Intel Xeon).", "r²SCAN single point, 13 runs: from 7 s (4 atoms, 150 k-points, spin-polarised) to 29 s (8 atoms, 294 k-points, spin-polarised, light settings) on 4 vCPUs (AMD EPYC), summing to 2.9 min.", "r²SCAN single point, 2 runs (8 atoms, spin-polarised): 10 s (7×7×7 k-mesh, light settings) and 36 s (2,025 k-points) on 16 vCPUs (AMD EPYC).", "r²SCAN relaxation, 5 runs (spin-polarised): from 9 s (4 atoms, 672 k-points, 5 steps) to 39 s (8 atoms, 2,025 k-points, 4 steps) on 16 vCPUs (AMD EPYC), summing to 2.1 min.", "r²SCAN single point, 4 runs (8 atoms, spin-polarised, light settings): from 37 s to 1.9 min (both of those: 294 k-points) on 4 vCPUs (AMD EPYC), summing to 4.1 min.", "r²SCAN single point with band energies (4 atoms, 4,050 k-points, bands at 606 k-points, spin-polarised): 21 s on 16 vCPUs (AMD EPYC).", "r²SCAN single point with density of states (4 atoms, 2,662 k-points, spin-polarised): 15 s on 16 vCPUs (AMD EPYC).", "r²SCAN+SOC single point with density of states (4 atoms, 2,662 k-points): 37 s on 16 vCPUs (AMD EPYC).", "Together these used 94 vCPU-minutes."]}}